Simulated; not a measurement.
{"formula": "Na3Sc2AlO6", "space_group": "C2/m", "property": "relaxed structure and formation energy", "method": {"name": "r²SCAN", "program": "dft", "known_error": "On oxides and halides in our tests, it missed measured formation enthalpies by 0.07 eV per atom and volumes by 1% on average. Its competing phases and elements may have used any of our builds. Put on one zero, their energies agreed within 0.13 meV per atom in nine of ten, but about one magnetic run in fifty ended in another state."}, "notes": ["A learned potential took the relaxation's first steps, and DFT finished it. No distortion of lower symmetry was looked for, except any that an order of spins or orbitals brings, so the crystal may be unstable against one.", "The hull is built from a list of measured and predicted phases of these elements, in the same method. Most of those were relaxed by a learned potential and then loosely by DFT, which in a few left the potential's cell as it was.", "In our tests the cohesive energies of 22 transition metals missed by 0.4 eV per atom on average, and a compound carries its elements' errors in proportion.", "A label such as Na1 counts that element's sites, in the structure's order.", "The formation energy is relative to bcc Na, hcp Sc (ferromagnetic in r²SCAN, unlike the real metal; the moments lower that metal by about 40 meV per Sc atom), fcc Al and O₂ molecules.", "Our list of phases has no other structure of this formula, so none was compared.", "The gap in r²SCAN is typically 20 to 30% too narrow, by our tests."], "structure": {"cell": {"a": 5.308, "b": 9.201, "c": 5.652, "beta": 108.25}, "sites": [["Na", "2a", 0, 0, 0], ["Na", "4g", 0, 0.3359, 0], ["Sc", "4h", 0, 0.1667, 0.5], ["Al", "2d", 0, 0.5, 0.5], ["O", "4i", 0.2535, 0, 0.6969], ["O", "8j", 0.2229, 0.3434, 0.6997]], "relaxed_in": "r²SCAN", "before_relaxation": {"source": "a calculated one from the Alexandria database", "space_group": "C2/m", "cell": {"a": 5.361, "b": 9.291, "c": 5.733, "beta": 108.16}, "sites": [["Na", "2a", 0, 0, 0], ["Na", "4g", 0, 0.3362, 0], ["Sc", "4h", 0, 0.1668, 0.5], ["Al", "2d", 0, 0.5, 0.5], ["O", "4i", 0.2528, 0, 0.6958], ["O", "8j", 0.2227, 0.3432, 0.6986]]}}, "values": {"formation_energy_eV_per_atom": -2.965, "energy_above_hull_meV_per_atom": 50, "cohesive_energy_eV_per_atom": 5.62, "band_gap_eV": 4.87, "gap_is_direct": false, "least_direct_gap_eV": 5.11, "density_g_per_cm3": 3.57, "volume_Å3_per_atom": 10.92, "magnetic_order": "none", "dimensions_of_bonding": 3, "is_polar": false, "nearest_neighbours_Å": {"Al–O": 1.97, "Sc–O": 2.11, "Na–O": 2.35}, "neighbours": {"Na1": "6 O (4 at 2.36 and 2 at 2.49 Å) [NaO₆ octahedron, angles 75 to 105°]", "Na2": "6 O (4 at 2.35 and 2 at 2.49 Å) [NaO₆ octahedron, angles 75 to 102°]", "Sc": "6 O (2 at 2.11 and 4 at 2.12 Å) [ScO₆ octahedron, angles 79 to 97°]", "Al": "6 O (2 at 1.97 and 4 at 1.98 Å) [AlO₆ octahedron, angles 86 to 94°]", "O1": "1 Al at 1.97 Å, 2 Sc at 2.11 Å and 3 Na (2 at 2.35 and 1 at 2.49 Å)", "O2": "1 Al at 1.98 Å, 2 Sc at 2.12 Å and 3 Na (1 at 2.35, 1 at 2.36 and 1 at 2.49 Å)"}, "shortest_distances_of_other_pairs_Å": {"Na–Na": 3.02, "Sc–Sc": 3.06, "Sc–Al": 3.07, "Na–Al": 3.2, "Na–Sc": 3.21}, "lowest_mixture_of_other_formulas": [{"formula": "NaScO2", "space_group": "R-3m", "share_of_atoms": 0.667, "formation_energy_eV_per_atom": -3.114, "structure_is_from": "the Materials Project"}, {"formula": "NaAlO2", "space_group": "Pna2_1", "share_of_atoms": 0.333, "formation_energy_eV_per_atom": -2.814, "structure_is_from": "the Materials Project"}], "energy_above_that_mixture_meV_per_atom": 50}, "notes_on_the_results": {"notes": ["Through its 6 O, each Na shares edges with 6 Na, 4 Sc and 2 Al, and corners with 4 Sc and 2 Al. Through its 6 O, Sc shares edges with 6 Na, 3 Sc and 3 Al, and corners with 6 Na. Through its 6 O, Al shares edges with 6 Na and 6 Sc, and corners with 6 Na.", "No moments survive from a start with parallel spins.", "The band gap is indirect, from Γ to a point near k = (0.67, 0, −0.5). The least direct gap lies at the zone-boundary point k = (0, 1, 0). Here k is in the reciprocal axes of the conventional cell."]}, "run_times": {"relaxation_and_ground_state": ["The learned potential PET-MAD, first guess at the structure, which DFT may not use (12 atoms): 25 s on 4 vCPUs (AMD EPYC).", "r²SCAN single point, 2 runs (12 atoms): 14 s (80 k-points, spin-polarised) and 33 s (288 k-points) on 4 vCPUs (Intel Xeon).", "r²SCAN relaxation (12 atoms, 80 k-points, 5 steps): 16 s on 4 vCPUs (Intel Xeon).", "r²SCAN single point with band energies (12 atoms, 80 k-points, bands at 151 k-points): 5 s on 16 vCPUs (Intel Xeon).", "r²SCAN single point with band energies (12 atoms, 80 k-points, bands at 62 k-points): 17 s on 4 vCPUs (Intel Xeon).", "Together these used 8.3 vCPU-minutes."]}}